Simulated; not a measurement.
{"formula": "Fe2TiGa", "space_group": "Fm-3m", "property": "a calculation that gave no result", "of": {"calculation": "a search for hops corrected by DFT", "settings": {"ion": "Fe", "by": "interstitial", "directions": 1}}, "method": {"name": "a search for hops corrected by DFT, for the crystal as relaxed in r²SCAN", "program": "UPET 0.3.1, and the DFT code"}, "notes": ["The remaining notes are on the crystal's structure and ground state.", "r²SCAN puts the magnetic metals Cr, Fe and Co too low in energy beside many of their compounds, so one that has been made can seem unstable, most of all where that element is among its competing phases.", "r²SCAN can give a metal moments that are too large, or that the real one lacks, and can choose the wrong order."], "caution": "The crystal's structure or ground state is in some doubt; see the notes after the results.", "structure": {"cell": {"a": 5.962}, "sites": [["Fe", "8c", 0.25, 0.25, 0.25], ["Ti", "4a", 0, 0, 0], ["Ga", "4b", 0.5, 0.5, 0.5]], "relaxed_in": "r²SCAN", "starting_structure": "a measured one from the Crystallography Open Database"}, "ground_state": {"method": "r²SCAN", "program": "dft", "energy_above_hull_meV_per_atom": 103, "magnetic_order": "ferrimagnetic"}, "notes_on_the_results": {"notes": ["No barrier is given for interstitial Fe, since DFT didn't settle the saddle in 10 steps from the learned potential's structure. The search ran in the learned potential PET-OMat, in a supercell of 64 atoms that repeats every 10.3 Å, with the crystal's lattice held. The interstitial is neutral, since the crystal is a metal. As the potential relaxes it in this supercell, without DFT, the interstitial can rest in several forms. Form A is a pair of Fe atoms 2.01 Å apart that share one Fe site. Form B, which is 0.28 eV higher, is at (0.03, 0.18, 0.32), with 2 Fe at 2.01 to 2.05 Å, 1 Ga at 2.17 Å and 2 Ti at 2.37 to 2.41 Å. In r²SCAN, form A is the lowest, and form B is as low. Energies are counted from the interstitial's lowest form, and the potential's values, in the same supercell, are in brackets. Those values, all of the potential's other figures below and the lengths of the hops come from structures that the potential relaxed and DFT didn't. The interstitial's hop calculated in r²SCAN is one from form A to form B, in which 2 atoms move together, by 1.01 and 0.81 Å, with its saddle at 0.19 eV (0.30). DFT's steps broke off before they had settled the saddle at 0.19 eV, so that energy is only the last step's, and is no result. The potential's own energies, on structures that it relaxed and DFT didn't, give 0.30 eV in this supercell. Taken as they stand, DFT's give a path in all three directions at 0.19 eV. That figure comes from a run that broke down, so it is no result. DFT starts each form from the potential's structure, and can relax it into another, so two forms with one energy in DFT may have become the same. For such a defect a potential can be much farther from DFT than for a simple ion in a salt. In the supercell the potential has 0.30 eV for the saddle that limits its own easiest path, and on the same structures, with no atom moved, a second potential, MACE-MPA-0, has 0.29 eV.", "The remaining notes are on the crystal's structure and ground state.", "Its volume ends 6% larger than in the measured structure from which it began, which is beyond the usual error."]}, "run_times": {"this_calculation": ["The learned potential PET-OMat, relaxations and nudged elastic bands for an interstitial's hops, then single points of the smaller cell in MACE-MPA-0 (65 atoms, at least 3 paths, minima and saddles relaxed again with 257 atoms): 8.5 min on 16 vCPUs (AMD EPYC).", "The learned potential PET-OMat, finite-difference Hessian to precondition DFT's steps, 3 runs (65 atoms): 32 to 42 s each on 4 vCPUs (AMD EPYC), summing to 1.8 min.", "r²SCAN single point, 27 runs (65 atoms, 4×4×4 k-mesh, spin-polarised): 2.9 to 9.3 min each on 16 vCPUs (AMD EPYC), summing to 2.5 h.", "Together these used 42 vCPU-hours."]}}